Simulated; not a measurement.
{"material": "amorphous Hf₆₈Al₂₀Zr₁₂ oxynitride with 28% N", "nominal_atomic_percent": {"Al": 7.5, "Hf": 25.5, "N": 17.5, "O": 45.0, "Zr": 4.5}, "how_its_cells_were_made": "The learned potential PET-MAD-S 1.6 cooled 6 melts of about 100 atoms (starting temperature 4200 to 4500 K) at 93 to 99 K/ps, with its pressure corrected to DFT's, to 45% of their starting temperature, and then to 300 K in a few ps. VASP, in r²SCAN+rVV10 without spin, then relaxed each glass's atoms and volume at 0 K. Springs kept the hot anions from pairing. So fast a quench leaves more disorder than a real glass has, and the composition may really crystallise or unmix.", "cell": "Number 3 of 6. One cell's values scatter about the glass's.", "atoms_in_the_cell": {"Al": 7, "Hf": 25, "N": 17, "O": 45, "Zr": 5}, "structure": {"method": "A learned potential's quench, last relaxed in r²SCAN+rVV10 by our DFT code.", "cubic_cell_side_angstrom": 10.754, "positions_angstrom": {"Al": [[2.6, 6.69, 5.33], [3.55, 8.57, 10.24], [6.19, 0.94, 5.06], [5.84, 4.83, 9.89], [9.01, 10.38, 8.61], [0.45, 1.07, 1.6], [3.48, 5.67, 2.8]], "Hf": [[7.17, 8.09, 10.24], [2.96, 4.39, 8.24], [7.8, 7.84, 2.5], [8.8, 10.31, 5.01], [8.59, 0.02, 1.31], [1.01, 4.21, 3.67], [0.23, 3.58, 9.85], [2.19, 8.78, 2.66], [9.96, 4.59, 6.41], [3.42, 0.86, 3.07], [9.02, 2.78, 3.86], [6.23, 10.65, 8.1], [3.5, 1.23, 8.6], [5.74, 2.93, 2.39], [4.96, 8.71, 4.14], [1.01, 6.5, 0.72], [6.96, 5.65, 4.56], [8.34, 7.85, 7.2], [5.43, 10.67, 0.77], [6.25, 3.56, 6.95], [2.74, 9.51, 6.38], [7.24, 2.23, 10.14], [8.57, 4.73, 1.22], [5.02, 7.12, 7.64], [10.54, 7.35, 4.27]], "N": [[10.54, 3.07, 5.09], [2.06, 4.99, 1.85], [4.96, 1.89, 4.14], [5.38, 1.19, 9.53], [1.52, 5.26, 9.5], [7.95, 6.69, 0.86], [0.52, 5.68, 4.99], [7.14, 9.35, 1.2], [6.17, 7.2, 3.52], [4.21, 1.85, 1.4], [4.09, 7.87, 5.94], [2.22, 2.63, 9.35], [0.5, 7.64, 2.39], [0.71, 7.97, 10.05], [4.38, 9.86, 2.32], [7.84, 0.29, 9.77], [10.32, 3.32, 7.92]], "O": [[9.71, 1.37, 2.52], [8.96, 9.54, 3.1], [2.85, 10.25, 9.91], [1.06, 2.53, 0.89], [7.45, 4.0, 3.1], [4.91, 5.11, 7.67], [6.62, 3.96, 0.55], [5.24, 9.08, 10.28], [2.23, 0.69, 7.01], [3.21, 10.12, 4.53], [1.62, 0.02, 2.37], [9.99, 4.13, 2.65], [3.49, 7.55, 8.84], [2.38, 6.03, 7.0], [3.02, 5.08, 4.46], [6.5, 8.53, 8.08], [6.54, 1.49, 6.74], [3.38, 7.3, 3.47], [8.72, 6.42, 3.77], [4.4, 10.29, 7.47], [8.06, 4.09, 5.81], [9.85, 6.45, 7.48], [6.9, 3.78, 8.81], [4.17, 4.35, 10.05], [4.35, 2.7, 7.24], [7.78, 1.26, 4.38], [8.9, 8.6, 9.07], [5.49, 4.35, 5.22], [2.83, 7.87, 0.93], [2.06, 3.39, 6.53], [6.14, 6.49, 9.54], [9.26, 8.38, 5.53], [10.44, 10.68, 0.43], [1.29, 8.92, 7.67], [1.53, 8.23, 5.0], [8.19, 10.12, 7.06], [6.36, 9.94, 4.99], [6.98, 1.4, 1.38], [9.04, 3.02, 10.73], [10.41, 0.41, 5.51], [10.53, 0.4, 8.38], [10.23, 5.24, 0.24], [4.66, 4.53, 2.26], [7.0, 6.56, 6.41], [2.32, 2.54, 3.81]], "Zr": [[0.52, 1.81, 6.77], [0.9, 9.86, 9.56], [2.98, 3.41, 0.67], [3.63, 3.26, 5.25], [1.01, 6.93, 8.32]]}}, "density": {"method": "The volume that VASP's r²SCAN+rVV10 gave after the learned potential's quench.", "known_error": "It was 4% from the measured density (root mean square) in 45 oxide glasses and dense films.", "g_per_cm3": 8.1}, "thermal_conductivity": {"method": "Calculated by the harmonic theory of Allen and Feldman, in r²SCAN+rVV10 without spin, by our plane-wave PAW DFT code. That relaxed the cell's atoms again at its volume, to 0.003 eV/Å, and found its force constants by perturbation theory, at 500 eV and Γ. They were interpolated to 4×4×4 wavevectors, with the long-ranged forces of the Born charges. A mode's diffusivity sums its couplings to the others by the heat flux, and we gave that sum's delta function a Gaussian's standard deviation of 1.2 meV, which is four spacings of the lower half of the modes. The modes have Bose–Einstein statistics, and the structure is frozen at every temperature. Anharmonicity, the long free paths of sound waves, any electrons' heat and a film's interfaces are left out.", "known_error": "It usually reads low, and it failed its check on films. For about 55 bulk oxide glasses at room temperature, it gave a median 0.8 of the measured value, and 0.65 to 1.1 for eight in ten. About a quarter of those were measured as diffusivities, which we multiplied by our own heat capacities. For 19 oxide and nitride films the median was 0.8 too, but that range was 0.5 to 1.6, and it predicted the changes between one laboratory's films no better than assuming none. In–Zn and In–Ga–Zn oxides read 0.45 to 0.75, and no oxide of Hf or Zr could be checked. Other temperatures are nearly unchecked, and the cold values can be much lower still, as Si₃N₄'s was at 100 K.", "at_300_k_w_per_m_k": 0.823, "along_x_y_and_z_at_300_k_w_per_m_k": [0.796, 0.853, 0.82], "by_temperature_w_per_m_k": {"100 K": 0.417, "150 K": 0.566, "200 K": 0.678, "250 K": 0.762, "300 K": 0.823, "400 K": 0.901, "500 K": 0.945, "600 K": 0.972}}, "dielectric_response": {"method": "Perturbation theory in r²SCAN+rVV10 by our DFT code, on a shifted 2×2×2 mesh, with the ions' part from the harmonic modes at Γ. One soft mode can dominate that part in a cell.", "known_error": "These weren't themselves checked against measurements. In 356 oxide cells both constants were a median 2% above those of a method in VASP, whose static constant erred by about 25% against measured oxides. That one was 1.6 to 1.8 times too high for five of nine films with much La or Zr, and only 0.4 to 0.6 of the four highest measured constants, those of Nb₂O₅, SrTa₂O₆, LaLuO₃ and a bismuth borate.", "electronic_dielectric_constant": 4.93, "static_dielectric_constant": 22.1, "mean_born_charges_e": {"Al": 2.94, "Hf": 4.87, "N": -3.14, "O": -2.52, "Zr": 4.9}}, "run_times": ["r²SCAN+rVV10 relaxation, perturbation theory with a field and Allen–Feldman sums in our DFT code (99 atoms): 764 s on 16 vCPUs (AMD EPYC)."]}